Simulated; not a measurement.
{"formula": "AgCd2InSe4", "space_group": "I-42m", "property": "point defect", "of": {"defect": "N on Se's site"}, "method": {"name": "HSE06 supercell at one k-point, with the atoms held where r²SCAN+rVV10 left them after a search in PBEsol, and corrected for its size", "program": "VASP 6.6.1, with our DFT code for the band gap and the permittivities, and pydefect 0.10.1 for the correction", "known_error": "Only two deep acceptors' levels were checked, which were 0.06 and 0.13 eV deeper than measured; it binds localised holes less deeply than our study in r²SCAN, by up to 2 eV in the widest gaps."}, "notes": ["Charges from +3 to −1 were calculated, in a supercell of 48 atoms whose images lie 11.4 Å apart. There, at one mean-value k-point, away from Γ, VASP relaxed 14 defect structures with PBEsol, and then, with r²SCAN+rVV10, the best at each charge that the defect held. A relaxation stops, often at its first step in the second functional, once it is predicted to gain under 4 meV more in the first or 8 meV in the second, and that gain is counted. One that runs out of steps may have up to 50 meV left. The size correction (after Kumagai and Oba) uses a static permittivity of 10.4 to 10.6 by axis.", "Only the nearest neighbours are listed, so longer bonds may be left out.", "The remaining notes are on the crystal's structure and ground state.", "r²SCAN+rVV10 puts Cu's and Ag's filled d levels too high, so such a compound's gap is typically 0.6 to 1.1 eV too narrow, and can close."], "structure": {"cell": {"a": 6.115, "c": 11.978}, "sites": [["Ag", "2a", 0, 0, 0], ["Cd", "4d", 0, 0.5, 0.25], ["In", "2b", 0, 0, 0.5], ["Se", "8i", 0.2468, 0.2468, 0.3769]], "relaxed_in": "r²SCAN+rVV10", "starting_structure": "a calculated one from the Alexandria database"}, "values": {"host_band_gap_eV": 1.19, "stable_charges": [0, -1], "further_charges_may_be_stable": true, "transition_levels": [{"charges": "0/-1", "above_valence_band_eV": 0.2, "below_conduction_band_eV": 0.99}]}, "ground_state": {"method": "r²SCAN+rVV10", "program": "our DFT code", "energy_above_hull_meV_per_atom": 1, "magnetic_order": "none"}, "notes_on_the_results": {"notes": ["VASP then ran HSE06 on three of the defect's structures and on the perfect cell, with the atoms held. Those are the states that were stable in r²SCAN or might become so, and the hybrid hasn't tested any other charge. The valence-band top is the perfect cell's highest level, moved by r²SCAN's step from its k-point to the true top, and the gap of 1.2 eV is HSE06's by our DFT code.", "As the Fermi level rises through the gap, the defect's charge goes from 0 to −1. (0/−1) lies 0.20 eV above the valence-band top and 0.99 eV below the conduction-band bottom. No positive state was found to be stable in the gap (but no starting structure put a second hole into the first one's distortion).", "Counting from the valence-band top, the study from r²SCAN+rVV10's energies, in the same gap, has (0/−1) at 0.30 eV. That study's energy at a charge of 0 isn't plain r²SCAN's, whose self-interaction tends to spread a carrier. The trapped hole's energy is taken from its orbital, as calculated in the same structure without that carrier.", "At a charge of −1, it has 1 In at 2.10 Å, 2 Cd at 2.17 Å and 1 Ag at 2.21 Å, where Se had 1 In at 2.59 Å, 1 Ag at 2.64 Å and 2 Cd at 2.64 Å. At a charge of 0, with one unpaired electron and 69% of the atoms' spin on one N and one Ag, it has 1 In at 2.13 Å, 1 Ag at 2.17 Å and 2 Cd at 2.23 Å, where Se had 1 In at 2.59 Å, 1 Ag at 2.64 Å and 2 Cd at 2.64 Å."]}, "run_times": {"this_property": ["Our DFT code, r²SCAN single point, 2 runs (8 atoms): 6 s (75 k-points) and 12 s (200 k-points) on 4 vCPUs (Intel Xeon 6975P-C).", "Our DFT code, r²SCAN single point with band energies, 3 runs (8 atoms): from 8 s (75 k-points, bands at 4 k-points) to 14 s (5×5×5 k-mesh, bands at 70 k-points) on 4 vCPUs, summing to 31 s.", "Our DFT code, HSE06 single point (8 atoms, 75 k-points): 36 s on 16 vCPUs (AMD EPYC).", "Our DFT code, r²SCAN DFPT Γ-point phonons, permittivity and Born charges with their ground state (8 atoms, 200 k-points, further k-points of its own for the field's response): 4.3 min on 4 vCPUs (Intel Xeon 6975P-C).", "pydefect, finite-size charge corrections, 20 runs: 2 to 4 s each on 4 vCPUs, summing to 49 s.", "Its runs, timed or not, include those on the perfect crystal, and the semilocal search for the defect's structures."]}}